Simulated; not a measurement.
{"formula": "BiPtSbO6", "space_group": "P-31c", "property": "orbital make-up of the electronic states", "method": {"name": "r²SCAN, with Löwdin's projections of the states", "program": "our DFT code", "known_error": "In our tests on 61 crystals, our DFT code and VASP agreed within 0.05 eV on a centre and 1 point on a share nine times in ten, but another choice of orbitals often changes a share by 10 to 60% of itself, and typically moves a centre by 0.1 eV, or by 0.3 for an early metal's d and 0.7 for a metal's p."}, "notes": ["Our DFT code projects the states on free atoms' orbitals, made orthogonal by Löwdin's method, and our own script averages over energy, so counts and shares are approximate.", "A shell's centre is the mean energy of the middle 80% of its filled states, over all its element's atoms, and its marks are the means around their 10% and 90% points. Its count includes its share of the bonds, so a formally empty shell has one too.", "What a shell has below the lowest energy that is counted, as in the 2s bands of N, O and F, is left out, so its count can be short.", "Energies are from the valence-band top, and states are counted down to −12 eV, or −17 for Bi 6s and Sb 5s. A shell may have gaps between its marks, so its centre is a mean and needn't be a level. Weight in a distant band can pull a mark far out, and the centre too.", "The shares of the highest filled and the lowest empty state are means over any states that are degenerate with them. Those within 0.3 eV can differ, since a flatter band nearby can outweigh that state.", "The rest of the states lies in shells that aren't named, such as most elements' outer s, or in no orbital, as between the atoms. Most metals' empty p shells aren't projected on, so their neighbours' counts and shares take in part of that weight.", "These states are calculated without spin–orbit coupling, which would split Bi 6p, Pt 5d and Sb 5p.", "The remaining notes are on the crystal's structure and ground state.", "In our tests on compounds of Rh, Ir, Pd, Pt or Au with oxygen or a halogen, the gap in r²SCAN was typically 30 to 50% narrower than HSE06's, which may itself be too wide.", "With spin–orbit coupling a gap in r²SCAN is usually too narrow, so it needn't be nearer the real one than the gap without."], "structure": {"cell": {"a": 5.282, "c": 9.945}, "sites": [["Bi", "2b", 0, 0, 0], ["Pt", "2c", "1/3", "2/3", 0.25], ["Sb", "2d", "2/3", "1/3", 0.25], ["O", "12i", 0.0019, 0.3643, 0.6407]], "relaxed_in": "r²SCAN", "starting_structure": "a calculated one from the Alexandria database"}, "values": {"filled_shells": {"Bi 6s": {"electrons_per_atom": 1.8, "centre_eV": -8.76, "lower_mark_eV": -10.6, "upper_mark_eV": -1.3}, "Bi 6p": {"electrons_per_atom": 1.2, "centre_eV": -4.68, "lower_mark_eV": -7.0, "upper_mark_eV": -1.9}, "Pt 5d": {"electrons_per_atom": 7.6, "centre_eV": -3.8, "lower_mark_eV": -6.7, "upper_mark_eV": -0.6}, "Sb 5s": {"electrons_per_atom": 0.7, "centre_eV": -8.48, "lower_mark_eV": -9.9, "upper_mark_eV": -3.9}, "Sb 5p": {"electrons_per_atom": 1.0, "centre_eV": -5.54, "lower_mark_eV": -7.0, "upper_mark_eV": -2.5}, "O 2p": {"electrons_per_atom": 5.0, "centre_eV": -3.67, "lower_mark_eV": -7.0, "upper_mark_eV": -1.1}}, "shares_within_0.3_eV_of_the_valence_band_top_percent": {"O 2p": 56, "Pt 5d": 32, "Bi 6s": 7, "Bi 6p": 1, "Sb 5p": 1, "the rest": 3}, "shares_within_0.3_eV_of_the_conduction_band_bottom_percent": {"Pt 5d": 35, "O 2p": 23, "Bi 6p": 21, "Sb 5s": 4, "Sb 5p": 2, "the rest": 14}, "shares_of_the_highest_filled_state_percent": {"O 2p": 54, "Pt 5d": 33, "Bi 6s": 9, "Sb 5p": 1, "the rest": 3}, "shares_of_the_lowest_empty_state_percent": {"Pt 5d": 31, "Bi 6p": 28, "O 2p": 19, "Sb 5s": 6, "Sb 5p": 2, "the rest": 16}}, "ground_state": {"method": "r²SCAN", "program": "our DFT code", "energy_above_hull_meV_per_atom": 7, "magnetic_order": "none"}, "run_times": {"this_property": ["Our DFT code, r²SCAN single point with density of states (18 atoms, 108 k-points, 864-point k-mesh for the density of states): 20 s on 16 vCPUs (AMD EPYC)."]}}